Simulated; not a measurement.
{"formula": "VPd6Cu", "space_group": "P4/mmm", "property": "Bader charges", "method": {"name": "r²SCAN, with Bader's analysis of the density", "program": "our DFT code", "known_error": "In our tests on over 100 crystals, our DFT code's and VASP's mean charges of an element differed by 0.01 e in the median, and by about 0.3 e at most, in perchlorates, where our DFT code's match a calculation with all the electrons."}, "notes": ["Sites are numbered by element in the order of the structure's list, and are given only where an element's atoms differ by 0.05 e or more.", "A Bader charge is not an oxidation state: in a salt it's usually smaller, and in an alloy it also counts how the atoms share the space.", "Our own script averages the atoms' charges, and gives any maximum of the density on a bond between two like atoms of a non-metal or metalloid to those atoms.", "Electrons between the atoms, as in an electride, count as an atom's unless the density has a maximum there.", "The remaining notes are on the crystal's structure and ground state.", "r²SCAN can give a metal moments that are too large, or that the real one lacks, and can choose the wrong order."], "structure": {"cell": {"a": 3.846, "c": 7.735}, "sites": [["V", "1a", 0, 0, 0], ["Pd", "1c", 0.5, 0.5, 0], ["Pd", "1d", 0.5, 0.5, 0.5], ["Pd", "4i", 0, 0.5, 0.2473], ["Cu", "1b", 0, 0, 0.5]], "relaxed_in": "r²SCAN", "starting_structure": "a calculated one from the Alexandria database"}, "values": {"mean_charges_e": {"V": 1.32, "Pd": -0.26, "Cu": 0.27}, "charges_of_unlike_sites_e": {"Pd1": -0.37, "Pd2": -0.14, "Pd3": -0.27}, "mean_basin_volumes_Å3": {"V": 9.8, "Pd": 15.5, "Cu": 11.5}}, "ground_state": {"method": "r²SCAN", "program": "our DFT code", "energy_above_hull_meV_per_atom": 8, "magnetic_order": "antiferromagnetic"}, "run_times": {"this_property": ["Our DFT code, r²SCAN single point with Bader charges (16 atoms, 392 k-points, spin-polarised): 32 s on 16 vCPUs (AMD EPYC)."]}}